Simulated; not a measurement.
{"property": "how strain changes a hop's barrier", "host": "fluorite-type CaF2", "formula": "CaF2", "defect": "an interstitial Pd", "symbol": "Pd_i", "method": "Plane-wave PAW DFT, in a supercell of 120 sites with one k-point away from Γ, Gaussian smearing of 0.01 eV and no symmetry, at 0 K and without vibrations, dispersion or spin–orbit coupling. The starts are the lowest form and the highest saddle of the lowest path for long-range travel that a search with elastic bands had found in r²SCAN, without strain and with an older build. r²SCAN relaxed the atoms to 0.005 eV/Å without strain, and to 0.01 at each strain of the series. The saddle, to twice those forces, came from a minimum-mode search that tested its curvature and order once but not its ends, and was mostly followed by relaxations across that mode and our own Newton steps along it. HSE06 and PBEsol each moved the atoms again, without strain. Each method has its own lattice and elastic constants, and its cutoff's middle is 570 eV in r²SCAN, 510 eV in HSE06 and 510 eV in PBEsol. Each relaxed cell was searched for lower electronic states, with an open shell's net spin held. A strained one starts from the unstrained structure and magnetic order, so another form may come lower under strain. Dipoles come from the stress less the perfect supercell's, averaged over the defect's own symmetry. Charged formation energies have Kumagai and Oba's correction, with r²SCAN's static permittivity and its slope in the strain. Their dipoles take the band edge's own slope, in place of the program's estimated offset. A barrier is a plain difference of energies.", "known_error": "This kind missed its check against measurements. The main methods missed five measured migration volumes, all small, by 93% of their mean size on average. Only one was in a host with a gap, germanium, where r²SCAN has the right sign but over twice the size. No saddle's anisotropy was checked. A migration volume can depend on the supercell's size, mostly in oxides and Ge. In r²SCAN a larger supercell changed 13 of 77 migration volumes by over 10% and 0.5 Å³, with a median of 19% among those. Ten of them were among the 32 in oxides, and two among the five in Ge.", "definitions": "Strain and stress are positive in tension. The conventional cell's a lies along x and its b in the plane of x and y, and tensors are listed as xx, yy, zz, yz, xz and xy. The elastic dipole is minus the formation energy's slope in the strain, with the atoms' chemical potentials fixed. The relaxation volume is that energy's slope in the pressure, where 1 Å³ is 6.24 meV/GPa. It's the crystal's change of volume at a fixed number of sites. An atom's listed neighbours are only its nearest, and may leave out bonds that are over about a tenth longer. A charged defect's values depend on where its electrons go, and have the Fermi level tied to the valence band's top unless they name the conduction band. Where a strain splits either edge, dipoles and slopes take its mean. The barrier is the saddle's energy over the lowest form's, which needn't lie beside it, and leaves out the defect's formation. The migration dipole is the saddle's less the mean over the lowest form's orientations, and a positive migration volume means that pressure raises the barrier. Under biaxial strain the crystal is a film on the named plane with a free face, and under uniaxial stress a bar along the named direction with free sides, both by linear elasticity. Slopes are for the printed orientation under each equivalent plane or direction. The series takes at each sign the one that lowers the energy most, as if the defect could turn, and does so for the form and the saddle separately, so it gives the easiest copy of this hop, which needn't be enough for long-range travel. The barrier's slopes hold only while a strain splits the lowest form's orientations by less than kT.", "notes": ["In the search its energy depended noticeably on the supercell's size.", "This charge needn't be the stable one at a given Fermi level.", "All the methods share a supercell and k-point that needn't have the host's symmetry. Where an unpaired electron has nearly equal orbitals to choose from, that can pick one or turn the dipole."], "host_crystal": {"space_group": "Fm-3m", "a_b_c_Å": {"r²SCAN": [5.438, 5.438, 5.438], "HSE06": [5.468, 5.468, 5.468], "PBEsol": [5.42, 5.42, 5.42]}, "volume_per_atom_Å3": {"r²SCAN": 13.4, "HSE06": 13.62, "PBEsol": 13.27}, "bulk_modulus_GPa": {"r²SCAN": 89, "HSE06": 83, "PBEsol": 86}, "elastic_constants_in_r²SCAN_GPa": {"C11": 172, "C12": 48, "C44": 35}, "band_gap_eV": {"r²SCAN": 8.03, "HSE06": 9.34, "PBEsol": 7.24}, "gap_under_pressure_meV_per_GPa": {"r²SCAN": 67.1, "HSE06": 76.0, "PBEsol": 67.5}}, "lowest_form": {"charge": 2, "net_spin_μB": 2, "structure_in_r²SCAN": {"point_group_within_0.04_Å": "-3m", "in_words": "One Pd lies between the sites, with 6 F at 2.19 Å, 2 F at 2.51 Å and 6 Ca at 2.96 Å. The largest moments, in μB, are 1.43 on Pd.", "nearest_atoms_Å": ["Pd 0.00 0.00 0.00", "F 1.30 -1.18 1.30", "F -1.30 1.18 -1.30", "F -1.30 -1.30 1.18", "F 1.20 -1.30 -1.30", "F -1.20 1.30 1.30", "F 1.30 1.30 -1.18", "F -1.44 -1.45 -1.45", "F 1.44 1.45 1.45", "Ca -0.06 -2.96 -0.07", "Ca 2.96 0.07 0.07", "Ca -2.96 -0.07 -0.07", "Ca 0.06 2.96 0.07", "Ca -0.06 -0.07 -2.96", "Ca 0.06 0.07 2.96"]}, "Bader_charges_and_volumes_in_r²SCAN": "Pd +1.20 e and 12.3 Å³; the perfect host's Ca +1.69 e and 11.3 Å³; the perfect host's F -0.85 e and 14.4 Å³", "elastic_dipole_eV": {"r²SCAN": [12.5, 12.5, 12.5, 2.3, 2.3, 2.3], "HSE06": [12.5, 12.5, 12.5, 2.4, 2.4, 2.4], "PBEsol": [12.3, 12.3, 12.3, 2.2, 2.2, 2.2]}, "relaxation_volume_Å3": {"r²SCAN": 22.4, "HSE06": 24.0, "PBEsol": 22.8}, "relaxation_volume_with_the_Fermi_level_at_the_conduction_band_Å3": {"r²SCAN": 44.0, "HSE06": 48.3, "PBEsol": 44.4}}, "saddle": {"charge": 2, "net_spin_μB": 2, "structure_in_r²SCAN": {"point_group_within_0.04_Å": "1", "in_words": "One Pd lies between the sites, with 5 F at 2.11 to 2.18 Å and 2 Ca at 2.68 to 2.71 Å. One F lies between the sites, with 1 Pd at 2.11 Å, 3 Ca at 2.27 to 2.41 Å and 2 F at 2.40 to 2.49 Å. One F lies between the sites, with 1 Pd at 2.18 Å, 2 Ca at 2.23 to 2.33 Å and 1 F at 2.53 Å. A site of F, which in the perfect crystal has 4 neighbours at a mean 2.35 Å, is empty, with 1 Ca at 2.38 Å, 1 Ca at 2.58 Å, 1 Ca at 2.77 Å and 1 Ca at 3.04 Å from its middle. A site of F, which in the perfect crystal has 4 neighbours at a mean 2.35 Å, is empty, with 4 Ca at 2.48 to 2.55 Å from its middle. The host's other largest moves are F by 0.75 Å, Ca by 0.70 Å, F by 0.67 Å and Ca by 0.65 Å. The largest moments, in μB, are 1.42 on Pd, 0.13 on F, 0.12 on F and 0.10 on F.", "nearest_atoms_Å": ["F 1.39 -0.51 0.80", "Pd 1.07 0.57 -0.98", "F -0.87 -0.09 -0.26", "F 0.48 2.23 0.20", "F 0.12 0.50 -2.86", "F 2.64 -0.05 -2.36", "Ca -1.29 1.74 -1.46", "Ca 2.00 1.40 1.86", "Ca -0.67 -1.43 1.64", "Ca 2.23 -1.88 -0.93", "F 3.63 -0.23 -0.02", "Ca -3.56 -1.43 -1.23", "F 0.53 0.04 3.08", "Ca -3.62 1.49 1.68"]}, "Bader_charges_and_volumes_in_r²SCAN": "Pd +1.18 e and 14.4 Å³; F -0.74 e and 11.6 Å³; F -0.74 e and 14.9 Å³", "elastic_dipole_eV": {"r²SCAN": [20.9, 18.4, 18.8, -0.7, 3.7, -5.9], "HSE06": [21.9, 18.6, 18.2, -0.4, 3.5, -6.2], "PBEsol": [20.7, 17.8, 18.5, -0.3, 3.5, -5.3]}, "relaxation_volume_Å3": {"r²SCAN": 34.7, "HSE06": 37.6, "PBEsol": 35.2}, "relaxation_volume_with_the_Fermi_level_at_the_conduction_band_Å3": {"r²SCAN": 56.2, "HSE06": 62.0, "PBEsol": 56.8}}, "hop": {"largest_moves_between_its_ends": "Pd by (-1.4, -1.4, 0.0) Å, F by (0.4, -0.7, 0.6) Å and F by (-0.7, 0.4, -0.6) Å", "barrier_eV": {"r²SCAN": 2.55, "HSE06": 2.36, "PBEsol": 2.36}, "migration_dipole_eV": {"r²SCAN": [8.5, 6.0, 6.3, -0.7, 3.7, -5.9], "HSE06": [9.5, 6.3, 5.8, -0.4, 3.5, -6.2], "PBEsol": [8.5, 5.7, 6.3, -0.3, 3.5, -5.3]}, "migration_volume_Å3": {"r²SCAN": 12.4, "HSE06": 13.8, "PBEsol": 12.6}, "slopes_of_the_barrier": {"meV_per_%_of_biaxial_strain": {"(0 0 1)": {"r²SCAN": -109, "HSE06": -127, "PBEsol": -106}, "(0 1 0)": {"r²SCAN": -115, "HSE06": -120, "PBEsol": -116}, "(1 0 0)": {"r²SCAN": -75, "HSE06": -71, "PBEsol": -71}}, "meV_per_%_of_strain_under_uniaxial_stress": {"[1 1 0]": {"r²SCAN": 58, "HSE06": 58, "PBEsol": 52}, "[1 -1 0]": {"r²SCAN": -116, "HSE06": -124, "PBEsol": -106}, "[1 0 -1]": {"r²SCAN": 24, "HSE06": 20, "PBEsol": 22}, "[0 1 1]": {"r²SCAN": -9, "HSE06": -13, "PBEsol": -14}, "[1 0 1]": {"r²SCAN": -84, "HSE06": -83, "PBEsol": -82}, "[0 1 -1]": {"r²SCAN": -31, "HSE06": -24, "PBEsol": -23}}}, "classical_rates_with_an_assumed_prefactor_of_1e13_per_s": {"at_400_°C": {"log10_of_hops_per_s": {"r²SCAN": -6.1, "HSE06": -4.7, "PBEsol": -4.7}, "factor_at_1_GPa_of_pressure": {"r²SCAN": 0.26, "HSE06": 0.23, "PBEsol": 0.26}, "range_of_the_methods_in_decades": 1.4}}}, "agreement_of_the_methods": "Each of the defect's volumes and slopes has 3 methods. Of the 14 that aren't close to zero, they agree on every sign, and their range is a median 10% of the largest size.", "series_in_r²SCAN": {"hydrostatic_pressure": {"volume_change_%": [-1.5, 0.0, 1.5], "pressure_GPa": [1.39, 0.0, -1.29], "lowest_form": {"mean_distance_from_Pd_to_its_6_nearest_F_Å": [2.186, 2.189, 2.191]}, "saddle": {"mean_distance_from_Pd_to_its_5_nearest_F_Å": [2.139, 2.138, 2.138]}, "barrier_eV": [2.649, 2.545, 2.441]}, "biaxial_strain_on_(0 0 1)_unless_another_is_named": {"strain_%": [-2.0, -1.0, 0.0, 1.0, 2.0], "stress_GPa": [-4.1, -1.99, 0.0, 1.87, 3.64], "volume_change_per_unit_strain": 1.44, "lowest_form": {"mean_distance_from_Pd_to_its_6_nearest_F_Å": [2.184, 2.187, 2.189, 2.191, 2.192]}, "saddle": {"plane": ["(1 0 0)", "(1 0 0)", null, "(0 1 0)", "(0 1 0)"], "mean_distance_from_Pd_to_its_5_nearest_F_Å": [2.13, 2.134, 2.138, 2.138, 2.143]}, "barrier_eV": [2.674, 2.615, 2.545, 2.422, 2.284]}, "uniaxial_stress_along_[1 1 0]_unless_another_is_named": {"strain_%": [-1.0, 0.0, 1.0], "stress_GPa": [-1.04, 0.0, 1.02], "volume_change_per_unit_strain": 0.38, "lowest_form": {"direction": ["[1 -1 0]", null, "[1 1 0]"], "mean_distance_from_Pd_to_its_6_nearest_F_Å": [2.185, 2.189, 2.187]}, "saddle": {"direction": ["[1 1 0]", null, "[1 -1 0]"], "mean_distance_from_Pd_to_its_5_nearest_F_Å": [2.137, 2.138, 2.135]}, "barrier_eV": [2.521, 2.545, 2.462]}}, "run_times": ["r²SCAN relaxation and search for lower states of the perfect supercell, in the DFT code (120 atoms): 142 s on 8 vCPUs (AMD EPYC).", "r²SCAN relaxation and search for lower states, in the DFT code (121 atoms): 337 s on 8 vCPUs (AMD EPYC 9755).", "r²SCAN relaxations and searches for lower states under strain of the perfect supercell, in the DFT code, 6 runs (120 atoms): 189 to 493 s each on 8 vCPUs (AMD EPYC).", "r²SCAN relaxations and searches for lower states under strain, in the DFT code (121 atoms): 2,594 s on 8 vCPUs (AMD EPYC 9755).", "r²SCAN saddle search and search for lower states, in the DFT code (121 atoms): 2,205 s on 8 vCPUs (AMD EPYC 9755).", "r²SCAN saddle searches and searches for lower states under strain, in the DFT code (121 atoms): 2,102 s on 8 vCPUs (AMD EPYC 9755).", "HSE06 relaxation and search for lower states of the perfect supercell, in the DFT code (120 atoms): 22 s on one H200.", "HSE06 relaxation and search for lower states, in the DFT code (121 atoms): 37 s on one H100.", "HSE06 saddle search and search for lower states, in the DFT code (121 atoms): 37 s on one H100.", "PBEsol relaxation and search for lower states of the perfect supercell, in the DFT code (120 atoms): 75 s on 8 vCPUs (AMD EPYC).", "PBEsol relaxation and search for lower states, in the DFT code (121 atoms): 265 s on 8 vCPUs (AMD EPYC 9755).", "PBEsol saddle search and search for lower states, in the DFT code (121 atoms): 896 s on 8 vCPUs (AMD EPYC 9755)."]}